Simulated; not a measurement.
{"formula": "K2MnCr2Se6", "space_group": "C2/m", "property": "magnetocrystalline anisotropy and orbital moments", "method": {"name": "r²SCAN with spin–orbit coupling, in the projected form, by second variation, without the spins' canting", "program": "dft", "known_error": "On insulators with first-row d³ or high-spin d⁵ ions in our tests, it missed the measured anisotropy by up to 0.35 meV per magnetic atom. On eight of those in the DFT code, second variation missed by up to 0.13 meV, which was half of that crystal's measured value, and gave the wrong sign for one with a tiny anisotropy. r²SCAN has no unique form for spins that can tilt. On 60 random magnets with small cells, in the DFT code but with older PAW data and coarser k-meshes, the spin–orbit part in its multicollinear form, which we trust less, differed from the projected form's by a median of 21%, and had the other sign for 6."}, "notes": ["These values belong to the calculated collinear order, which may well not be the real one, and another order would have others.", "The anisotropy is for 0 K, and includes the dipolar energy. We haven't tested the orbital moments against measurements.", "An element's sites are numbered as they come in the structure.", "The remaining notes are on the crystal's structure and ground state.", "Without a U, the gap in r²SCAN+rVV10 of a compound with moments on an open d shell can be several times too narrow.", "r²SCAN+rVV10 can choose the wrong magnetic order, or give one to a crystal that really has none."], "caution": "Some of these results are doubtful; see the notes after them.", "structure": {"cell": {"a": 6.406, "b": 11.087, "c": 7.879, "beta": 105.93}, "sites": [["K", "4g", 0, 0.1678, 0], ["Mn", "2c", 0, 0, 0.5], ["Cr", "4h", 0, 0.3324, 0.5], ["Se", "4i", 0.2708, 0, 0.3201], ["Se", "8j", 0.2265, 0.1633, 0.6796]], "relaxed_in": "r²SCAN+rVV10", "starting_structure": "a calculated one from the Alexandria database"}, "values": {"anisotropy_constant_MJ_per_m3": 0.029, "anisotropy_energy_meV_per_magnetic_atom": 0.016, "easy_axis": "[0.36 0 1]", "hard_axis": "[1 0 −0.02]", "direction_is_clear_of_the_known_error": false, "spin_magnetisation_T": 0.39, "orbital_moments_μB": {"spins along [0.36 0 1]": {"Mn": 0.029, "Cr": 0.003, "Se1": 0.008, "Se2": 0.008}, "spins along b": {"Mn": 0.026, "Cr": -0.002, "Se1": 0.009, "Se2": 0.006}}}, "ground_state": {"method": "r²SCAN+rVV10", "program": "dft", "energy_above_hull_meV_per_atom": 0, "magnetic_order": "ferromagnetic", "kind_of_order_is_decided_in_this_method": false}, "notes_on_the_results": {"notes": ["Spin–orbit coupling is added to the collinear state by second variation. In r²SCAN the spin moments within atomic spheres are Mn 3.36, Cr 2.90, Se1 −0.11, Se2 −0.11 μB. The magnetic atoms are taken to be those of Mn and Cr. Without spin–orbit coupling, and on a rough k-mesh, the gap is about 0.5 eV.", "The easiest direction comes out as [0.36 0 1]. Spins along b cost 0.0160 meV per magnetic atom more, and along [1 0 −0.02], the hardest, 0.0252. The barrier between the first two is K = 0.0285 MJ/m³, to within about 0.0028 from the k-points and their smearing. K is less than semilocal functionals usually miss by in an insulator, so which direction is easier isn't settled.", "In meV per magnetic atom, the energy along b less that along [0.36 0 1] is made of +0.067 from spin–orbit coupling in second variation and −0.051 from the dipolar fields between the atoms (without a sample's shape). Half the change in each element's spin–orbit energy is K +0.000, Mn −0.012, Cr −0.006, Se +0.086. That splits what two elements cause together equally between them, and would add up to the first part if second order were exact.", "Orbital moments are means over a site's atoms, projected on orthogonalised (Löwdin) atomic orbitals, in second variation, and positive where parallel to the atom's spin.", "The anisotropy field 2|K|/M would be 0.184 T and the hardness 0.49, but no field, magnetic hardness or energy product is given as a value, since K's sign isn't settled.", "The dipolar part is summed over the spin density of the run without spin–orbit coupling. It leaves out each atom's field on itself, taking an atom to be all the points that lie nearest to it. With touching spheres as the atoms, it would be −0.050 meV per magnetic atom, in place of −0.051.", "In its projected form, r²SCAN sees the spin density only along the direction that is being tested, so a tilt of the spins away from that direction has no exchange field. Symmetry lets the spins cant when they lie along some of these directions. The projected form leaves out the energy of that canting, which can exceed the whole anisotropy, and reverse its sign. Second variation in the multicollinear form, which includes canting but can also give an ion a false anisotropy, above all one of spin ½, would make the whole energy along b less that along [0.36 0 1] +0.0089 meV per magnetic atom, in place of +0.0160.", "The finest k-mesh has 504 points, with a smearing of 0.05 eV. The directions are compared by their free energies at that smearing. The PAW data and the cutoff, of 528 eV, are the defaults of the DFT code.", "The remaining notes are on the crystal's structure and ground state.", "The magnetic order is undecided, since the lowest states are too close to rank with confidence.", "The gap depends on the order: in r²SCAN+rVV10 and on the same k-points, another state, with opposed spins and no net moment, has a gap that is 0.13 eV wider."]}, "run_times": {"this_property": ["r²SCAN single point (11 atoms, 63 k-points, spin-polarised): 64 s on 4 vCPUs (Intel Xeon).", "NumPy and SciPy, dipolar sum over the spin density: 20 s on 4 vCPUs (Intel Xeon).", "r²SCAN single point with force-theorem magnetic anisotropy, continued from the converged state, 2 runs (11 atoms, 63 k-points, 504-point k-mesh for the non-self-consistent bands, spin-polarised): 10 to 13 min each on 4 vCPUs (Intel Xeon).", "Together these used 97 vCPU-minutes."]}}